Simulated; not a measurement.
{"formula": "Cu2O", "space_group": "Imma", "property": "plasma frequency and Fermi velocity", "method": {"name": "r²SCAN", "program": "The DFT code and BoltzTraP2 26.3.1", "known_error": "In our tests on 28 metals, its plasma frequencies missed the measured ones by 13% in the median and were mostly too high, most of all in the magnets Fe and FeSn, at 1.7 and 2.6 times the measured."}, "notes": ["The remaining notes are on the crystal's structure and ground state.", "r²SCAN binds monovalent Cu in oxides too weakly against divalent Cu and the metal, by about 0.1 eV for each Cu atom in our test against measurement. So it makes Cu₂O unstable against CuO and Cu, though the real one is stable.", "r²SCAN puts Cu's and Ag's filled d levels too high, so such a compound's gap is typically 0.8 to 1.5 eV too narrow, and can close."], "caution": "Some of these results are doubtful; see the notes after them.", "structure": {"cell": {"a": 6.645, "b": 7.445, "c": 3.163}, "sites": [["Cu", "4a", 0, 0, 0], ["Cu", "4c", 0.25, 0.25, 0.25], ["O", "4e", 0, 0.25, 0.993]], "relaxed_in": "r²SCAN", "starting_structure": "a calculated one from the Open Quantum Materials Database"}, "values": {"plasma_frequency_eV": null, "rms_fermi_velocity_1e5_m_per_s": null, "resistivity_times_mean_free_path_1e-16_ohm_m2": null}, "ground_state": {"method": "r²SCAN", "program": "dft", "energy_above_hull_meV_per_atom": 148, "magnetic_order": "none"}, "notes_on_the_results": {"notes": ["BoltzTraP2 interpolated the bands from 3376 irreducible k-points. The sums over the Fermi surface are at 300 K, without spin–orbit coupling. The plasma frequency is Drude's, unscreened. All electrons are taken to have one mean free path λ, which isn't calculated. Correlations that make electrons heavier are left out. The figures below failed a check, so they are only a guide, and aren't given as values.", "The plasma frequency is 0.36 eV along a, 0.32 along b and 0.13 along c, with a root mean square of 0.29. The root-mean-square velocity is 3.63 × 10⁵ m/s.", "The resistivity times λ is 2300 × 10⁻¹⁶ Ω m² along a, 2900 along b and 7300 along c, with a harmonic mean of 3300. A product of over 999 isn't given as a value, since it is only rough, and the k-mesh's noise can make it far too low.", "With under 0.02 states per eV and atom at the Fermi level the sums are unsure, since the k-meshes may miss or misjudge such small pockets of carriers. The valence and conduction bands overlap by next to nothing, if at all, so the number of carriers depends strongly on the temperature.", "A plasma frequency under 0.2 eV may be mostly the k-mesh's noise.", "The remaining notes are on the crystal's structure and ground state.", "The crystal's relaxation began in space group Pnma with 12 atoms in the primitive cell, and ended within 0.03 Å of the higher symmetry of space group Imma.", "Another structure of this formula, a measured one (COD 9007497) in space group Pn-3m, lies 122 meV per atom below the crystal."]}, "run_times": {"this_property": ["r²SCAN single point with band energies, 4 runs (6 atoms, 640 k-points): from 13 s (bands at 176 k-points) to 15 s (bands at 320 k-points) on 4 vCPUs (AMD EPYC), summing to 57 s.", "r²SCAN single point with band energies, 4 runs (6 atoms, 640 k-points): from 8 s (bands at 463 k-points) to 13 s (bands at 1,688 k-points) on 16 vCPUs (AMD EPYC), summing to 42 s.", "BoltzTraP2, band interpolation and Boltzmann transport, 3 runs (6 atoms, 4 bands): from 4 s (463 irreducible k-points) to 10 s (1,219 irreducible k-points) on 4 vCPUs (AMD EPYC), summing to 19 s.", "BoltzTraP2, band interpolation and Boltzmann transport (6 atoms, 4 bands, 3,376 irreducible k-points): 33 s on 32 vCPUs (Intel Xeon).", "Together these used 34 vCPU-minutes."]}}